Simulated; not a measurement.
{"property": "migration barrier of a dopant or an impurity", "host": "Al2O3", "host_structure": "θ-phase", "guest": "Co", "defect": "interstitial Co", "charge": 0, "unpaired_electrons": 1, "choice_of_charge": "A rough first look in r²SCAN tried the charges +3, +2, +1 and 0. This one was taken as the lowest of those over part of the gap. It needn't be the stable one at a given Fermi level.", "definition": "The highest point of the lowest path that was found on which the guest can travel without end in at least one direction, counted from the defect's lowest form (a form is a relaxed local minimum), at a fixed charge and spin. As for diffusion in equilibrium, the path needn't pass through that form, though a guest that starts there has to get out of it first. The guest may take a host atom's site while that atom stays beside it (within 3.3 Å for the lowest form, unless the path has a lower one, and about 4.7 Å on the way, or 0.3 Å more in the larger cell). It leaves out the energy to form the defect, and any trapping at others.", "method": "Plane-wave PAW DFT in our DFT code, on the host's r²SCAN lattice, with the supercell fixed and all atoms free. Forms were relaxed from many starts and joined by climbing-image elastic bands, in r²SCAN at 420 eV, in 100 sites with one mean-value k-point. The search then went on from its low forms and hops in 240 sites with the Γ point. In all it took 112 relaxations and 87 bands in r²SCAN. r²SCAN's barrier is from single points on the deciding structures, at 520 eV with one mean-value k-point. HSE06's adds to each of those the change from r²SCAN to HSE06 in the 100-site cell, where both relaxed the forms and the bands. HSE06 had no search of its own. The number of unpaired electrons was held, and a path on which it changes could be lower. There is no zero-point, thermal, spin–orbit or added dispersion term.", "known_errors": "Against measured barriers of interstitials, r²SCAN missed 13 in covalent semiconductors, mostly silicon, by 0.11 eV on average (at worst 0.75 too low); 5 of H, Li and He in TiO₂, SnO₂ and In₂O₃ by 0.42 eV on average (at worst 1.15 too low); and 10 loosely measured ones, most in nitrides, by 0.43 eV on average (at worst 1.15 too low). HSE06 did about as well. None was of a halogen or in HfO₂, ZrO₂ or Al₂O₃, and a measured barrier can include trapping or be along a harder direction. The search can miss a lower form or path. A second one, with other random starts and twice the effort, moved 3 of 97 barriers by over 0.1 eV. VASP, on the same structures, came within 0.02 eV of 18 r²SCAN barriers of closed-shell defects in hosts with a gap, on average, and 0.11 at worst.", "migration_barrier_eV": {"r2SCAN": 0.1, "HSE06": 0.03}, "r2SCAN_barrier_is_for_travel": "along [0 1 0]", "directions": {"about": "These are r²SCAN's as relaxed, and those by extent count from form A. Directions and planes are in the conventional cell, and stand for their equivalents, which together may span more dimensions than one path does. All but the lowest had a lighter search, and so are upper bounds.", "r2SCAN_barriers_by_extent_of_travel_eV": {"along [0 1 0]": 0.1, "within the (2 0 -1) plane": 1.92, "in all three dimensions": 2.48}}, "path": {"about": "Structures and energies here are r²SCAN's as relaxed, before the final single points, and energies count from form A. A letter stands for all of a form's copies by symmetry, and a hop may be taken either way. Up to five of the lowest forms are listed, with those on the path. Other atoms than those named may lie well off their sites.", "forms": {"A": {"r2SCAN_energy_eV": 0.0, "is": "Co between the sites. Nearest to the guest are 2 O at 1.83 to 1.88 Å, 1 O at 2.17 Å and 2 Al at 2.23 to 2.27 Å."}, "B": {"r2SCAN_energy_eV": 1.28, "is": "Co between the sites. Nearest to the guest are 4 O at 1.84 to 2.15 Å and 1 Al at 2.12 Å."}, "C": {"r2SCAN_energy_eV": 1.58, "is": "Co between the sites. Nearest to the guest are 3 O at 1.87 to 2.02 Å, 3 Al at 2.17 to 2.28 Å and 1 O at 2.25 Å."}, "D": {"r2SCAN_energy_eV": 1.64, "is": "Co between the sites. Nearest to the guest are 2 O at 1.87 Å, 2 O at 2.12 to 2.18 Å and 1 Al at 2.13 Å."}, "E": {"r2SCAN_energy_eV": 2.07, "is": "Co between the sites. Nearest to the guest are 2 O at 1.83 Å and 1 O at 2.22 Å."}}, "hops": [{"hop": 1, "between": ["A", "A"], "largest_moves": "Co by 0.8 Å", "r2SCAN_energies_along_it_eV": [0.0, 0.04, 0.1, 0.04, 0.0], "is_the_highest": true}, {"hop": 2, "between": ["A", "A"], "largest_moves": "Co by 0.8 Å", "r2SCAN_energies_along_it_eV": [0.0, 0.03, 0.03, 0.03, 0.0]}], "a_sequence_of_hops_that_repeats": [1, 2], "at_the_highest_saddle": "Nearest to the guest are 2 O at 1.83 Å and 2 Al at 2.24 Å."}, "r2SCAN_as_relaxed_by_sites_in_the_supercell_eV": {"100": 0.09, "240": 0.1, "100, for the larger cell's form and saddle": 0.1}, "structures": {"about": "The cells are the host's r²SCAN ones. The atoms are those within 4.5 Å of the guest, in Å from it, as r²SCAN relaxed them. The saddle needn't lie beside the lowest form.", "space_group": "C2/m (12)", "conventional_cell_ang": [[11.807, 0.0, 0.0], [0.0, 2.909, 0.0], [-1.365, 0.0, 5.451]], "supercell_ang": [[2.729, 8.728, -10.903], [2.729, -8.728, -10.903], [-13.171, 0.0, 5.451]], "lowest_form": ["Co 0.00 0.00 0.00", "O 1.36 1.14 -0.46", "O -1.64 -0.45 0.80", "O 1.08 -1.83 -0.45", "Al -1.93 -0.40 -1.03", "Al 1.45 1.04 1.40", "Al 1.52 -0.41 -1.72", "O -0.56 -0.40 -2.28", "Al 1.40 -1.76 1.31", "Al -1.73 1.07 1.98", "O 0.13 1.10 2.66", "O -1.38 2.49 0.79", "O 2.45 -0.39 1.66", "O 0.11 -1.85 2.57", "Al -1.77 2.49 -0.93", "Al -1.75 -1.89 1.96", "O -2.79 1.10 -1.26", "Al 1.40 2.57 -1.59", "O -0.46 2.50 -2.17", "O 1.52 1.04 -2.96", "O 3.27 -0.41 -1.26", "O -2.77 -1.89 -1.26", "O -1.39 -3.30 0.78", "Al -0.34 1.05 -3.56", "O 1.52 -1.84 -2.95", "O -1.87 -0.38 3.30", "O 2.37 2.52 1.63", "Al -1.78 -3.30 -0.93", "Al 1.35 -3.31 -1.56", "Al -0.04 -0.38 3.95", "O -0.49 -3.28 -2.18", "Al -0.36 -1.83 -3.57", "O -3.57 1.08 1.61", "O 1.05 3.98 -0.42", "O 2.34 -3.24 1.58", "O 3.24 2.56 -1.27", "O -3.58 -1.87 1.62", "Al 4.13 1.09 -0.92", "Al 1.43 3.97 1.30"], "highest_saddle": ["Co 0.00 0.00 0.00", "O -1.52 0.81 0.61", "O 1.52 -0.82 -0.61", "Al 1.71 -0.74 1.24", "Al -1.71 0.74 -1.24", "Al 1.59 0.74 -1.82", "Al -1.59 -0.74 1.82", "O 1.22 2.16 -0.62", "O -1.22 -2.16 0.62", "O 0.35 -0.76 2.49", "O -0.35 0.76 -2.49", "Al 1.59 2.13 1.11", "Al -1.59 -2.13 -1.11", "O 2.61 0.74 1.46", "O -2.61 -0.74 -1.46", "O 0.28 2.17 2.36", "O -0.28 -2.17 -2.36", "Al -1.58 2.24 1.77", "Al 1.58 -2.24 -1.77", "O 1.69 -0.71 -3.12", "O -1.69 0.71 3.12", "O 2.58 -2.23 1.46", "O -2.58 2.23 -1.46", "O 3.40 0.74 -1.43", "O -3.40 -0.74 1.43", "Al 0.15 0.71 3.76", "Al -0.15 -0.71 -3.76", "O -1.23 3.65 0.60", "O 1.23 -3.65 -0.60", "Al -1.61 3.65 -1.12", "Al 1.61 -3.65 1.12", "O 1.69 2.18 -3.11", "O -1.69 -2.18 3.11", "Al 1.52 3.64 -1.74", "Al -1.52 -3.64 1.74", "O -3.42 2.22 1.45", "O 3.42 -2.22 -1.45", "O -0.31 3.63 -2.37", "O 0.31 -3.64 2.37", "Al -0.16 2.18 -3.77", "Al 0.16 -2.18 3.77", "Al 4.29 -0.74 -1.11", "Al -4.29 0.74 1.11"]}, "warnings_in_any_run_including_those_set_aside": {"cutoff_below_recommended": "The cutoff of 420 eV is below the recommended 500 eV.", "changed_orbitals": "An atom's p, d or f electrons moved to other orbitals or atoms between two SCF runs.", "changed_spin": "The magnetic moment of an atom or the cell changed by 0.7 Bohr magnetons between two SCF runs.", "barrier_in_doubt": "The path is highest at an end point, so it has no barrier, to the accuracy of force_tolerance.", "neb_electronic_states": "The barrier may be based on energies from two different electronic states.", "neb_end_point": "The first end point is at least 0.091 eV higher than another geometry on the same side of the energy maximum, so the barrier from this end point is underestimated."}, "run_times": ["a first look at one charge, with several r²SCAN relaxations side by side, in our DFT code (101 atoms): 355 s on 16 vCPUs (AMD EPYC).", "a stretch of the search, which is many r²SCAN relaxations and elastic bands, in our DFT code, 4 runs (101 to 241 atoms): 2,363 to 7,681 s each on 16 vCPUs (AMD EPYC).", "a stretch of the search, which is many r²SCAN relaxations and elastic bands, in our DFT code (101 atoms): 2,747 s on 32 vCPUs (AMD EPYC).", "r²SCAN single point, in our DFT code, 2 runs (101 atoms): 18 to 20 s each on 16 vCPUs (AMD EPYC).", "r²SCAN single point, at the higher cutoff and on the finer mesh, in our DFT code, 3 runs (241 atoms): 64 to 80 s each on 16 vCPUs (AMD EPYC).", "relaxations in r²SCAN and then in HSE06, in our DFT code (101 atoms): 220 s on 16 vCPUs (AMD EPYC).", "elastic bands in r²SCAN and then in HSE06, with their ends' relaxations, in our DFT code, 2 runs (101 atoms): 937 to 1,042 s each on 16 vCPUs (AMD EPYC).", "HSE06 single point, in our DFT code (101 atoms): 110 s on 16 vCPUs (AMD EPYC)."]}